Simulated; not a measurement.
{"formula": "Te", "space_group": "R-3", "property": "point defect", "of": {"defect": "Te vacancy"}, "method": {"name": "r²SCAN+rVV10 supercell at one k-point, searched from several starting structures in PBEsol, corrected for its size, and set against HSE06's band edges", "program": "VASP 6.6.1, with our DFT code for the band edges and the permittivity, and pydefect 0.10.1 for the correction"}, "notes": ["Charges from +2 to −2 were calculated, in a supercell of 48 atoms whose images lie 12.2 Å apart. There, at one mean-value k-point, away from Γ, VASP relaxed 15 defect structures with PBEsol, and then, with r²SCAN+rVV10, the best at each charge that the defect held. A relaxation stops, often at its first step in the second functional, once it is predicted to gain under 4 meV more in the first or 8 meV in the second, and that gain is counted. One that runs out of steps may have up to 50 meV left. The size correction (after Kumagai and Oba) uses a static permittivity of 20 to 68 by axis.", "The remaining notes are on the crystal's structure and ground state.", "Without spin–orbit coupling, a narrow gap in r²SCAN+rVV10 of a compound of Sb, Te, Hg or Tl can be too wide as well as too narrow."], "caution": "Some of these results are doubtful; see the notes after them.", "values": {"host_band_gap_eV": 0.89, "stable_charges": null, "transition_levels": [{"charges": "0/-2", "above_valence_band_eV": 0.33, "below_conduction_band_eV": 0.56}], "formation_energy_with_fermi_level_at_valence_band_top_eV": {"0": 0.82, "-2": 1.48}, "formation_energy_with_fermi_level_in_mid_gap_eV": 0.59, "growth_for_these_energies": {"favours_the_defect": "most", "chemical_potentials_from_elements_at_0_K_eV": {"Te": 0.0}, "in_equilibrium_with": ["the phases into which the crystal would decompose, in its place", "elemental Te"]}}, "structure": {"cell": {"a": 12.228, "c": 4.813}, "sites": [["Te", "18f", 0.0377, 0.2191, 0.1476]], "relaxed_in": "r²SCAN+rVV10", "starting_structure": "a calculated one from the Alexandria database"}, "ground_state": {"method": "r²SCAN+rVV10", "program": "our DFT code", "energy_above_hull_meV_per_atom": 27, "magnetic_order": "none"}, "notes_on_the_results": {"notes": ["Aligned by the mean electrostatic potential, HSE06's valence-band top lies 0.19 eV below r²SCAN+rVV10's, and its conduction-band bottom 0.13 eV above r²SCAN+rVV10's, whose gap is 0.58 eV with the supercell's settings. These values leave out spin–orbit coupling, which narrows the ground state's gap by 0.02 eV. Unless it is said below, a deep level stays put while those edges move, so its depth changes by that edge's shift.", "The level (0/−2) is where those two charges cross, but the charge −1 may be stable between them, since its hole might trap itself in so polar a crystal, and no distortion that would trap it was calculated. The charge of 0 may not be stable at all, since the state at a charge of −1 may lie lower.", "At a charge of 0, its 5 nearest Te (at first 2.86 to 3.48 Å away) move by up to 0.5 Å outwards and 0.2 Å inwards. At a charge of −2, its 5 nearest Te (at first 2.86 to 3.48 Å away) move by up to 0.9 Å inwards.", "These energies put the crystal 24 meV per atom above its competing phases of other formulas, which is within the functional's error, so it is taken as level with them, which narrows the chemical potentials' range or fixes them.", "These further numbers aren't settled. A state at a charge of −1 isn't counted, since a carrier might trap itself more deeply. If it is counted, then by r²SCAN+rVV10's own states, at 0, −1 and −2, the metastable (−1/−2) lies 0.20 eV above the valence-band top.", "A separate search, for the crystal's doping limits, found this defect lower, with a formation energy at the valence-band top of 2.45 eV at a charge of −4. So which charges are stable isn't settled, nor is any level or energy that this undercuts.", "These numbers aren't settled, and are only for information. The charges that came out stable are 0 and −2.", "With the Fermi level less than 0.15 eV below the conduction-band bottom its energy is below zero, so it would form until it had pushed the Fermi level back.", "The remaining notes are on the crystal's structure and ground state.", "The crystal lies 27 meV per atom above another structure of this formula, a measured one (COD 9008580) in space group P3_221, whose strongest bonds, judged by their lengths, form chains."], "on_the_method": {"known_error": "This sort of defect wasn't checked systematically, but donors' levels deeper than 0.1 eV were 0.4 eV from measured ones on average, and anion vacancies' 0.6 eV; formation energies were 0.5 eV off for Schottky and Frenkel pairs, nearly all in halides, and a like calculation of neutral oxygen vacancies was 0.8 eV off."}}, "run_times": {"this_property": ["Our DFT code, r²SCAN single point, 2 runs (6 atoms): 6 s (54 k-points) and 9 s (200 k-points) on 4 vCPUs (AMD EPYC).", "Our DFT code, r²SCAN single point with band energies, 6 runs (6 atoms, 112 k-points): from 7 s (bands at 23 k-points) to 18 s (bands at 135 k-points) on 4 vCPUs (AMD EPYC), summing to 63 s.", "Our DFT code, HSE06 single point with band energies (6 atoms, 112 k-points, bands at 12 k-points): 2.9 min on 16 vCPUs (AMD EPYC).", "Our DFT code, r²SCAN single point with band energies (6 atoms, 112 k-points, bands at 4 k-points): 7 s on 4 vCPUs (AMD EPYC).", "Our DFT code, r²SCAN DFPT Γ-point phonons, permittivity and Born charges with their ground state (6 atoms, 200 k-points, 2,048-point k-mesh for the density and further k-points of its own for the field's response): 2.1 min on 16 vCPUs (AMD EPYC).", "pydefect, finite-size charge corrections, 13 runs: 1 to 2 s each on 4 vCPUs (Intel Xeon), summing to 25 s.", "Its runs, timed or not, include those on the perfect crystal, and any on an element, but not those behind its hull of competing phases."]}}